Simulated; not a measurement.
{"formula": "C4H12BKO12Sr", "space_group": "P1", "property": "dielectric response", "method": {"name": "r²SCAN perturbation theory for the field, and r²SCAN+rVV10 finite displacements for the vibrations, at 0 K", "program": "dft"}, "notes": ["Harmonic stretches of bonds to H lie several per cent above the real ones.", "Any group that turns in the real crystal, and would add to the static permittivity, is held here in one orientation.", "The indices and the reflectance, at normal incidence, hold well below the gap and above the vibrations, and the polarisability is by Clausius and Mossotti's relation. A single permittivity is a mean over directions, and the single index and the reflectance follow from the mean electronic permittivity. The principal indices are listed lowest first, and the birefringence is their spread.", "Tensors have x along a and y in the plane of a and b, and a Born tensor is that of the atom at its site's listed position, with a row for each direction of the field. An element's sites are numbered in the structure's order.", "The listed frequencies are harmonic, at Γ and transverse, with each degenerate set given once. Stability away from Γ wasn't calculated.", "The static permittivity is for a cell that keeps its shape, so it leaves out any part from a piezoelectric strain.", "The remaining notes are on the crystal's structure and ground state.", "The gap in r²SCAN+rVV10 is typically 20 to 30% too narrow, by our tests."], "values": {"static_permittivity": 5.38, "electronic_permittivity": 2.43, "ionic_permittivity": 2.95, "refractive_index": 1.56, "principal_refractive_indices": [1.508, 1.572, 1.593], "birefringence": 0.085, "reflectance_below_the_gap": 0.048, "electronic_polarisability_Å3_per_formula_unit": 21.7, "static_permittivity_tensor": [[5.69, -0.09, 0.12], [-0.09, 5.12, -0.17], [0.12, -0.17, 5.33]], "electronic_permittivity_tensor": [[2.41, -0.09, 0], [-0.09, 2.33, -0.01], [0, -0.01, 2.54]], "born_charges_e": [{"site": "K", "mean": 1.2, "tensor": [[1.11, -0.04, -0.01], [-0.03, 1.39, 0.01], [-0.04, 0, 1.1]]}, {"site": "Sr", "mean": 2.54, "tensor": [[2.67, 0.17, -0.01], [0.09, 2.08, 0.03], [-0.01, 0, 2.87]]}, {"site": "H1", "mean": 0.04, "tensor": [[0.13, 0.04, 0.02], [0.03, 0.03, -0.03], [0.01, 0.03, -0.02]]}, {"site": "H2", "mean": 0.65, "tensor": [[0.8, 0.28, 0.33], [0.3, 0.56, 0.19], [0.34, 0.19, 0.58]]}, {"site": "H3", "mean": 0.54, "tensor": [[0.3, 0.14, -0.01], [0.13, 0.99, 0.01], [0.05, 0.17, 0.34]]}, {"site": "H4", "mean": 0.58, "tensor": [[0.85, -0.42, 0.09], [-0.42, 0.54, -0.05], [0.17, -0.1, 0.35]]}, {"site": "H5", "mean": 0.42, "tensor": [[0.38, -0.1, 0.04], [-0.02, 0.5, -0.06], [0.05, -0.06, 0.38]]}, {"site": "H6", "mean": 0.57, "tensor": [[0.34, -0.15, 0.01], [-0.09, 0.89, -0.22], [0, -0.18, 0.48]]}, {"site": "H7", "mean": 0.58, "tensor": [[0.77, -0.32, -0.35], [-0.31, 0.51, 0.29], [-0.19, 0.18, 0.46]]}, {"site": "H8", "mean": 0.57, "tensor": [[0.38, 0.08, 0.17], [0.07, 0.41, 0.18], [0.22, 0.28, 0.92]]}, {"site": "H9", "mean": 0.52, "tensor": [[0.36, 0.12, -0.01], [0.14, 0.9, 0], [-0.08, -0.12, 0.3]]}, {"site": "H10", "mean": 0.09, "tensor": [[0.15, 0.08, -0.05], [0.06, 0.14, 0.08], [-0.01, 0.02, -0.02]]}, {"site": "H11", "mean": 0.63, "tensor": [[0.35, 0.12, -0.2], [0.12, 0.56, -0.33], [-0.18, -0.31, 0.98]]}, {"site": "H12", "mean": 0.55, "tensor": [[0.69, 0.05, -0.25], [0.03, 0.36, -0.05], [-0.32, -0.06, 0.61]]}, {"site": "B", "mean": 2.15, "tensor": [[2.01, -0.25, 0.01], [-0.45, 1.66, 0.01], [-0.06, -0.05, 2.78]]}, {"site": "C1", "mean": 1.56, "tensor": [[1.35, -1.03, 0.71], [-0.68, 1.0, 0.2], [0.61, 0.14, 2.33]]}, {"site": "C2", "mean": 1.57, "tensor": [[1.19, -0.9, -0.59], [-0.57, 0.99, -0.55], [-0.6, -0.45, 2.54]]}, {"site": "C3", "mean": 0.37, "tensor": [[0.09, 0.27, 0.03], [0.19, 0.17, -0.33], [-0.2, -0.4, 0.87]]}, {"site": "C4", "mean": 0.43, "tensor": [[0.15, 0.27, 0.08], [0.18, 0.13, 0.15], [0.26, 0.18, 1.02]]}, {"site": "O1", "mean": -1.14, "tensor": [[-1.2, -0.11, -0.04], [-0.1, -1.1, -0.09], [-0.01, -0.11, -1.13]]}, {"site": "O2", "mean": -1.11, "tensor": [[-1.11, 0.03, -0.17], [0.05, -1.3, -0.05], [-0.25, -0.13, -0.93]]}, {"site": "O3", "mean": -1.46, "tensor": [[-0.86, 0.07, -0.32], [0.04, -1.09, -0.24], [-0.13, -0.42, -2.41]]}, {"site": "O4", "mean": -1.43, "tensor": [[-1.6, 0.75, -0.44], [0.46, -1.09, 0.01], [-0.56, 0.26, -1.6]]}, {"site": "O5", "mean": -1.31, "tensor": [[-1.31, 0.41, 0.59], [0.18, -0.93, 0.05], [0.73, -0.17, -1.68]]}, {"site": "O6", "mean": -0.97, "tensor": [[-0.81, 0.19, 0.02], [0.11, -1.24, 0.18], [0.03, 0.14, -0.86]]}, {"site": "O7", "mean": -1.39, "tensor": [[-1.19, 0.19, 0.13], [0.24, -1.35, -0.29], [0.17, -0.36, -1.62]]}, {"site": "O8", "mean": -1.61, "tensor": [[-1.25, 0.16, 0.16], [0.13, -1.28, 0.47], [-0.08, 0.59, -2.3]]}, {"site": "O9", "mean": -1.13, "tensor": [[-0.97, 0.06, 0.24], [0.06, -1.32, -0.06], [0.19, 0.09, -1.09]]}, {"site": "O10", "mean": -1.31, "tensor": [[-1.25, -0.12, -0.09], [-0.04, -0.91, 0.18], [-0.15, 0.09, -1.76]]}, {"site": "O11", "mean": -1.41, "tensor": [[-1.27, 0.15, -0.11], [0.18, -1.31, 0.38], [-0.12, 0.46, -1.64]]}, {"site": "O12", "mean": -1.31, "tensor": [[-1.23, -0.18, 0.04], [-0.1, -0.86, -0.05], [0.17, 0.09, -1.83]]}], "infrared_active_frequencies_cm-1": [71, 84, 93, 107, 112, 118, 122, 133, 138, 142, 149, 153, 162, 167, 181, 188, 199, 202, 210, 217, 226, 227, 238, 240, 251, 271, 297, 322, 331, 381, 394, 411, 449, 507, 516, 518, 536, 547, 555, 569, 609, 628, 658, 663, 678, 690, 719, 737, 747, 752, 771, 791, 831, 837, 865, 897, 923, 941, 975, 990, 1013, 1045, 1100, 1115, 1179, 1238, 1252, 1275, 1341, 1361, 1404, 1432, 1578, 1606, 1642, 1665, 1687, 1708, 3061, 3081, 3264, 3357, 3422, 3432, 3458, 3525, 3532, 3570, 3620, 3760], "permittivity_that_each_adds": [0.39, 0.15, 0.04, 0.1, 0.06, 0.06, 0.17, 0.01, 0.06, 0.1, 0.1, 0.35, 0.09, 0.07, 0.01, 0.06, 0.05, 0.08, 0.03, 0.03, 0.01, 0.07, 0.04, 0.01, 0.05, 0.02, 0.01, 0.0, 0.0, 0.04, 0.04, 0.01, 0.0, 0.03, 0.02, 0.01, 0.0, 0.03, 0.0, 0.01, 0.01, 0.03, 0.0, 0.03, 0.01, 0.04, 0.01, 0.01, 0.0, 0.01, 0.0, 0.03, 0.01, 0.0, 0.02, 0.02, 0.03, 0.0, 0.02, 0.03, 0.0, 0.01, 0.01, 0.02, 0.02, 0.0, 0.0, 0.0, 0.01, 0.0, 0.01, 0.0, 0.01, 0.04, 0.0, 0.01, 0.0, 0.0, 0.0, 0.0, 0.01, 0.01, 0.0, 0.01, 0.0, 0.0, 0.0, 0.01, 0.0, 0.0], "other_optical_frequencies_cm-1": [], "highest_polar_longitudinal_frequency_cm-1": 3762}, "structure": {"cell": {"a": 6.381, "b": 6.748, "c": 7.044, "alpha": 83.58, "beta": 73.29, "gamma": 75.94}, "sites": [["K", "1a", -0.0043, 0.0019, -0.0025], ["Sr", "1a", 0.3028, 0.4438, 0.1847], ["H", "1a", 0.0132, 0.7061, 0.723], ["H", "1a", 0.1225, 0.8542, 0.4184], ["H", "1a", 0.2246, 0.1017, 0.549], ["H", "1a", 0.3685, 0.89, 0.5892], ["H", "1a", 0.4797, 0.0238, 0.0085], ["H", "1a", 0.5181, 0.8896, 0.1905], ["H", "1a", 0.5756, 0.2024, 0.6861], ["H", "1a", 0.6183, 0.6329, 0.3975], ["H", "1a", 0.7045, 0.0041, 0.5832], ["H", "1a", 0.8285, 0.3869, 0.6942], ["H", "1a", 0.8387, 0.2712, 0.38], ["H", "1a", 0.9215, 0.7571, 0.4285], ["B", "1a", 0.8024, 0.483, 0.1463], ["C", "1a", 0.2039, 0.4005, 0.7325], ["C", "1a", 0.6, 0.6684, 0.7767], ["C", "1a", 0.7867, 0.4923, 0.8132], ["C", "1a", 0.9961, 0.5669, 0.8162], ["O", "1a", 0.0595, 0.7856, 0.3379], ["O", "1a", 0.2167, 0.9588, 0.5815], ["O", "1a", 0.2436, 0.3643, 0.5529], ["O", "1a", 0.3172, 0.3051, 0.848], ["O", "1a", 0.4233, 0.7201, 0.9099], ["O", "1a", 0.5025, 0.0314, 0.1371], ["O", "1a", 0.6008, 0.6102, 0.2695], ["O", "1a", 0.6402, 0.7533, 0.602], ["O", "1a", 0.7252, 0.1364, 0.6064], ["O", "1a", 0.7283, 0.3906, 0.9996], ["O", "1a", 0.9269, 0.3315, 0.2596], ["O", "1a", 0.9632, 0.6026, 0.0165]], "relaxed_in": "r²SCAN+rVV10", "starting_structure": "a measured one from the Crystallography Open Database"}, "ground_state": {"method": "r²SCAN+rVV10", "program": "dft", "energy_above_hull_meV_per_atom": 69, "magnetic_order": "none"}, "notes_on_the_results": {"notes": ["Of the 2.95 that the ions add to the mean permittivity, 0.39 comes from the vibration at 71 cm⁻¹ (kinetic energy 69% K and 24% O) and 0.35 from that at 153 cm⁻¹ (49% O, 33% K and 12% Sr). The polar vibrations' mean frequency, weighted by what each adds and taken over inverse squares, is 129 cm⁻¹.", "The lowest optical vibration's kinetic energy is 69% K and 24% O, and the highest one's 94% H."], "on_the_method": {"known_error": "In our tests against measurements, in r²SCAN, electronic permittivities of main-group and closed-shell compounds were typically 4% too high (65 crystals), and static ones under 20 were 4% off (85, mostly measured at room temperature), but no tested crystal was molecular or hydrogen-bonded."}}, "run_times": {"this_property": ["r²SCAN+rVV10 finite-difference Γ-point phonons with their ground state (31 atoms, 36 k-points): 8.2 min on 16 vCPUs (AMD EPYC).", "r²SCAN DFPT permittivity and Born charges with their ground state (31 atoms, 36 k-points, further k-points of its own for the field's response): 16 s on 16 vCPUs (AMD EPYC).", "Together these used 2.3 vCPU-hours."]}}